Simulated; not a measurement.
{"series": "Permittivity and gap: rock-salt MgO with 1 M for Mg and 2 Li for Mg in 16 formula units, in the lowest arrangement found, stress-free", "what_changes": "M", "about": "These values are gathered from the members' own records, and the series may have further members that aren't given here. A pair of members is compared in the methods that have both. The methods disagree on it if two put it in opposite orders, each by more than any stated margin, and it's otherwise too close to tell if one is within that margin. Signs are counted likewise. A percentage is null where the mean size is within the margin. Agreement between methods doesn't show that they're right.", "quantities": [{"quantity": "1000 over the mean static permittivity", "methods_and_checks": ["DFT in VASP at 0 K, in small ordered cells, from structures that the learned potential PET-MAD proposed. Each functional has its own relaxations. Of the checks against measurements that bear on such cells, r²SCAN+rVV10 passed 2 and missed 1, as the members' records say. It missed the check of changes with doping and alloying. A doped cell is one arrangement in one shape of cell, either of which can decide the sign of a change. Measured films of about Mg₁₃Be₃O₁₆ have a permittivity of 18 (Lee and others), nearly twice MgO's, which this method misses: r²SCAN+rVV10 gives about 9.6, against MgO's 9.5."], "members": [{"member": "Ti", "r²SCAN+rVV10": 78.9, "PBEsol": 73.2, "LDA": 78.8}, {"member": "Zr", "note": "By formal charges, its ions' shifts give a polarisation in µC/cm² of 0.9 in r²SCAN+rVV10, 0.9 in PBEsol and 1 in the LDA.", "r²SCAN+rVV10": 85.4, "PBEsol": 79.5, "LDA": 85.0}], "agreement": {"margin": 0.7, "all methods": {"on_each_member's_sign": {"agree": 2, "disagree": 0}, "on_each_pair's_order": {"agree": 1, "disagree": 0}}, "PBEsol against r²SCAN+rVV10": {"on_each_member's_sign": {"agree": 2, "disagree": 0}, "on_each_pair's_order": {"agree": 1, "disagree": 0}, "mean_difference": -5.8, "mean_absolute_difference_as_percent_of_the_mean_size": 7.1, "mean_absolute_difference_in_changes_between_members_as_percent_of_their_mean_size": 3.1}, "LDA against r²SCAN+rVV10": {"on_each_member's_sign": {"agree": 2, "disagree": 0}, "on_each_pair's_order": {"agree": 1, "disagree": 0}, "mean_difference": -0.25, "mean_absolute_difference_as_percent_of_the_mean_size": 0.3, "mean_absolute_difference_in_changes_between_members_as_percent_of_their_mean_size": 4.6}}}, {"quantity": "the permittivity between fields of ±1 MV/cm along the most polarisable axis", "methods_and_checks": ["DFT in VASP at 0 K, in small ordered cells, from structures that the learned potential PET-MAD proposed. Each functional has its own relaxations. For such cells it has no check against measurements. A doped cell is one arrangement in one shape of cell, either of which can decide the sign of a change."], "members": [{"member": "Ti", "r²SCAN+rVV10": 12.7, "PBEsol": 13.7, "LDA": 12.8}, {"member": "Zr", "r²SCAN+rVV10": 11.9, "PBEsol": 12.8, "LDA": 12.0}], "agreement": {"margin": 0.4, "all methods": {"on_each_member's_sign": {"agree": 2, "disagree": 0}, "on_each_pair's_order": {"agree": 1, "disagree": 0}}, "PBEsol against r²SCAN+rVV10": {"on_each_member's_sign": {"agree": 2, "disagree": 0}, "on_each_pair's_order": {"agree": 1, "disagree": 0}, "mean_difference": 0.95, "mean_absolute_difference_as_percent_of_the_mean_size": 7.7, "mean_absolute_difference_in_changes_between_members_as_percent_of_their_mean_size": 12.5}, "LDA against r²SCAN+rVV10": {"on_each_member's_sign": {"agree": 2, "disagree": 0}, "on_each_pair's_order": {"agree": 1, "disagree": 0}, "mean_difference": 0.1, "mean_absolute_difference_as_percent_of_the_mean_size": 0.8, "mean_absolute_difference_in_changes_between_members_as_percent_of_their_mean_size": 0.0}}}, {"quantity": "the gap, in eV", "methods_and_checks": ["DFT in VASP at 0 K, in small ordered cells, from structures that the learned potential PET-MAD proposed. Each functional has its own relaxations, but for the hybrids and any G₀W₀, which are on the r²SCAN+rVV10 structures. Of the checks against measurements that bear on such cells, HSE06 passed 1 and missed none, as the members' records say. A doped cell is one arrangement in one shape of cell, either of which can decide the sign of a change."], "members": [{"member": "Ti", "r²SCAN+rVV10": 3.52, "PBEsol": 3.14, "LDA": 3.13, "HSE06": 4.88, "dielectric-dependent hybrid": 6.05}, {"member": "Zr", "r²SCAN+rVV10": 5.24, "PBEsol": 4.71, "LDA": 4.71, "HSE06": 6.44, "dielectric-dependent hybrid": 7.69}], "agreement": {"margin": 0.02, "all methods": {"on_each_member's_sign": {"agree": 2, "disagree": 0}, "on_each_pair's_order": {"agree": 1, "disagree": 0}}, "PBEsol against r²SCAN+rVV10": {"on_each_member's_sign": {"agree": 2, "disagree": 0}, "on_each_pair's_order": {"agree": 1, "disagree": 0}, "mean_difference": -0.455, "mean_absolute_difference_as_percent_of_the_mean_size": 10.4, "mean_absolute_difference_in_changes_between_members_as_percent_of_their_mean_size": 8.7}, "LDA against r²SCAN+rVV10": {"on_each_member's_sign": {"agree": 2, "disagree": 0}, "on_each_pair's_order": {"agree": 1, "disagree": 0}, "mean_difference": -0.46, "mean_absolute_difference_as_percent_of_the_mean_size": 10.5, "mean_absolute_difference_in_changes_between_members_as_percent_of_their_mean_size": 8.1}, "HSE06 against r²SCAN+rVV10": {"on_each_member's_sign": {"agree": 2, "disagree": 0}, "on_each_pair's_order": {"agree": 1, "disagree": 0}, "mean_difference": 1.28, "mean_absolute_difference_as_percent_of_the_mean_size": 29.2, "mean_absolute_difference_in_changes_between_members_as_percent_of_their_mean_size": 9.3}, "dielectric-dependent hybrid against r²SCAN+rVV10": {"on_each_member's_sign": {"agree": 2, "disagree": 0}, "on_each_pair's_order": {"agree": 1, "disagree": 0}, "mean_difference": 2.49, "mean_absolute_difference_as_percent_of_the_mean_size": 56.8, "mean_absolute_difference_in_changes_between_members_as_percent_of_their_mean_size": 4.7}}}]}